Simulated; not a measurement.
{"formula": "Ba3CuNb2O9", "space_group": "C2/m", "property": "relaxed structure and formation energy", "method": {"name": "r²SCAN", "program": "dft", "known_error": "On oxides and halides in our tests, it missed measured formation enthalpies by 0.07 eV per atom and volumes by 1% on average. Its competing phases and elements may have used any of our builds. Put on one zero, their energies agreed within 0.13 meV per atom in nine of ten, but about one magnetic run in fifty ended in another state."}, "notes": ["A learned potential took the relaxation's first steps, and DFT finished it. No distortion of lower symmetry was looked for, except any that an order of spins or orbitals brings, so the crystal may be unstable against one.", "The hull is built from a list of measured and predicted phases of these elements, in the same method. Most of those were relaxed by a learned potential and then loosely by DFT, which in a few left the potential's cell as it was.", "In our tests the cohesive energies of 22 transition metals missed by 0.4 eV per atom on average, and a compound carries its elements' errors in proportion.", "A label such as Ba1 counts that element's sites, in the structure's order.", "The formation energy is relative to bcc Ba, fcc Cu, bcc Nb and O₂ molecules.", "Our list of phases has no other structure of this formula, so none was compared.", "Its gap is called direct or indirect in the zone of the magnetic cell, which is twice as large as the crystal's primitive cell and folds its bands.", "r²SCAN can choose the wrong magnetic order, or give one to a crystal that really has none."], "caution": "Some of these results are doubtful; see the notes after them.", "structure": {"cell": {"a": 9.893, "b": 5.857, "c": 7.112, "beta": 92.64}, "sites": [["Ba", "2a", 0, 0, 0], ["Ba", "4i", 0.3359, 0, 0.3359], ["Cu", "2c", 0, 0, 0.5], ["Nb", "4i", 0.3295, 0, 0.8225], ["O", "2b", 0, 0.5, 0], ["O", "4e", 0.25, 0.25, 0], ["O", "4i", 0.1594, 0, 0.6723], ["O", "8j", 0.0937, 0.2628, 0.3227]], "relaxed_in": "r²SCAN", "before_relaxation": {"source": "a calculated one from the Alexandria database", "space_group": "P-3m1", "cell": {"a": 5.855, "c": 7.197}, "sites": [["Ba", "1a", 0, 0, 0], ["Ba", "2d", "1/3", "2/3", 0.336], ["Cu", "1b", 0, 0, 0.5], ["Nb", "2d", "1/3", "2/3", 0.8223], ["O", "3e", 0.5, 0, 0], ["O", "6i", 0.1715, 0.8285, 0.675]]}}, "values": {"formation_energy_eV_per_atom": -2.873, "energy_above_hull_meV_per_atom": 0, "cohesive_energy_eV_per_atom": 6.1, "band_gap_eV": 0.92, "gap_is_direct": false, "least_direct_gap_eV": 1.04, "density_g_per_cm3": 6.5, "volume_Å3_per_atom": 13.72, "magnetic_order": "antiferromagnetic", "kind_of_order_is_decided_in_this_method": true, "net_moment_μB_per_formula_unit": 0.0, "dimensions_of_bonding": 3, "is_polar": false, "nearest_neighbours_Å": {"Nb–O": 1.91, "Cu–O": 1.95, "Ba–O": 2.85}, "neighbours": {"Ba1 and Ba2": "12 O at 2.85 to 3.03 Å [BaO₁₂ cuboctahedron]", "Cu": "6 O (2 at 1.95 and 4 at 2.22 Å, the nearest two 180° apart) [CuO₆ octahedron, uneven bonds]", "Nb": "6 O at 1.91 to 2.11 Å [NbO₆ octahedron, uneven bonds, angles 87 to 93°]", "O1 and O2": "2 Nb at 2.06 to 2.11 Å (180° apart) and 4 Ba at 2.87 to 2.95 Å", "O3": "1 Nb at 1.95 Å, 1 Cu at 1.95 Å (Nb–O–Cu 174°) and 4 Ba (1 at 2.87, 2 at 2.93 and 1 at 3.03 Å)", "O4": "1 Nb at 1.91 Å, 1 Cu at 2.22 Å (Nb–O–Cu 177°) and 4 Ba at 2.85 to 2.91 Å"}, "shortest_distances_of_other_pairs_Å": {"Ba–Nb": 3.46, "Ba–Cu": 3.52, "Cu–Nb": 3.9, "Ba–Ba": 3.91}, "lowest_mixture_of_other_formulas": [{"formula": "Ba5Nb4O15", "space_group": "P-3m1", "share_of_atoms": 0.8, "formation_energy_eV_per_atom": -3.21, "structure_is_from": "the Materials Project"}, {"formula": "BaCuO2", "space_group": "Cmcm", "share_of_atoms": 0.133, "formation_energy_eV_per_atom": -1.864, "structure_is_from": "the Materials Project"}, {"formula": "CuO", "space_group": "C2/c", "share_of_atoms": 0.067, "formation_energy_eV_per_atom": -0.771, "structure_is_from": "the Materials Project"}], "energy_above_that_mixture_meV_per_atom": -5}, "notes_on_the_results": {"notes": ["In a separate calculation of its elastic constants at 0 K, a strain lowered the structure's energy, so it came out mechanically unstable. These values are for it undistorted.", "The crystal's relaxation began in space group P-3m1 with 15 atoms in the primitive cell, and didn't keep that symmetry.", "Through its 12 O, Ba1 shares faces with 6 Ba, 2 Cu and 6 Nb, and corners with 12 Ba. Through its 12 O, Ba2 shares faces with 6 Ba, 3 Cu and 5 Nb, and corners with 12 Ba. Through its 6 O, Cu shares faces with 8 Ba, and corners with 6 Nb. Through its 6 O, Nb shares faces with 8 Ba, and corners with 3 Cu and 3 Nb (Nb–O–Nb 180°).", "Without a U, the gap in r²SCAN of a compound with moments on an open d shell can be several times too narrow."]}, "run_times": {"relaxation_and_ground_state": ["The learned potential PET-MAD, first guess at the structure, which DFT may not use (15 atoms): 11 s on 4 vCPUs (AMD EPYC).", "r²SCAN single point, 6 runs (15 atoms): from 12 s (144 k-points, light settings) to 23 s (144 k-points, spin-polarised, light settings) on 4 vCPUs (AMD EPYC), summing to 1.7 min.", "r²SCAN single point, 15 runs (spin-polarised): from 10 s (15 atoms, 100 k-points, light settings) to 32 s (30 atoms, 108 k-points) on 16 vCPUs (AMD EPYC), summing to 4.2 min.", "r²SCAN relaxation, 3 runs (spin-polarised): from 17 s (15 atoms, 243 k-points, 6 steps) to 33 s (15 atoms, 180 k-points, 9 steps) on 16 vCPUs (AMD EPYC), summing to 77 s.", "r²SCAN single point with band energies, 3 runs (30 atoms, 108 k-points, spin-polarised): from 33 s (bands at 30 k-points) to 55 s (bands at 69 k-points) on 16 vCPUs (AMD EPYC), summing to 2.4 min.", "Together these used 2.2 vCPU-hours."]}}